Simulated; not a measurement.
{"formula": "SiC", "space_group": "R3m", "property": "point defect", "of": {"defect": "B on Si's site", "site": ["Si", "3a", 0, 0, 0.2381]}, "method": {"name": "r²SCAN supercell at one k-point, searched from several starting structures in PBEsol, corrected for its size, and set against HSE06's band edges", "program": "VASP 6.6.1, with our DFT code for the band edges and the permittivity, and pydefect 0.10.1 for the correction", "known_error": "Twenty-four acceptors' levels were 0.26 eV from measured ones on average, and mostly too deep; formation energies were 0.5 eV off for Schottky and Frenkel pairs, nearly all in halides, and a like calculation of neutral oxygen vacancies was 0.8 eV off."}, "notes": ["The remaining notes are on the crystal's structure and ground state.", "The gap in r²SCAN is typically 20 to 30% too narrow, by our tests."], "caution": "Some of these results are doubtful; see the notes after them.", "structure": {"cell": {"a": 3.079, "c": 52.864}, "sites": [["Si", "3a", 0, 0, 0], ["Si", "3a", 0, 0, 0.0953], ["Si", "3a", 0, 0, 0.2381], ["Si", "3a", 0, 0, 0.381], ["Si", "3a", 0, 0, 0.5238], ["Si", "3a", 0, 0, 0.6191], ["Si", "3a", 0, 0, 0.8095], ["C", "3a", 0, 0, 0.0357], ["C", "3a", 0, 0, 0.131], ["C", "3a", 0, 0, 0.2739], ["C", "3a", 0, 0, 0.4168], ["C", "3a", 0, 0, 0.5595], ["C", "3a", 0, 0, 0.6548], ["C", "3a", 0, 0, 0.8453]], "relaxed_in": "r²SCAN", "starting_structure": "a calculated one from the Materials Project"}, "values": {"host_band_gap_eV": 2.74, "stable_charges": [0, -1], "further_charges_may_be_stable": true, "transition_levels": [{"charges": "0/-1", "above_valence_band_eV": null, "below_conduction_band_eV": null}], "formation_energy_with_fermi_level_at_valence_band_top_eV": {"0": null, "-1": 2.98}, "formation_energy_with_fermi_level_in_mid_gap_eV": 1.62, "growth_for_these_energies": {"favours_the_defect": "most", "chemical_potentials_from_elements_at_0_K_eV": {"B": -0.16, "Si": -0.6}, "in_equilibrium_with": ["elemental C", "solid B₄C from the Materials Project"]}, "unpaired_electrons": {"0": 1, "-1": 0}}, "ground_state": {"method": "r²SCAN", "program": "our DFT code", "energy_above_hull_meV_per_atom": 0, "magnetic_order": "none"}, "notes_on_the_results": {"notes": ["Charges from +1 to −1 were calculated, in a supercell of 126 atoms whose images lie 9.2 Å apart. There, at one mean-value k-point, away from Γ, VASP relaxed ten defect structures with PBEsol, and then, with r²SCAN, the best at each charge that the defect held. A relaxation stops, often at its first step in the second functional, once it is predicted to gain under 4 meV more in the first or 8 meV in the second, and that gain is counted. One that runs out of steps may have up to 50 meV left. The size correction (after Kumagai and Oba) uses a static permittivity of 9.8 to 10.2 by axis. Of three sites it is on the one that is lowest at a charge of −1, by 0.02 and 0.06 eV in PBEsol. Its other charges were started only there, and on another site its levels may differ. Of the seven sites that Si has, only three were calculated.", "Aligned by the mean electrostatic potential, HSE06's valence-band top lies 0.49 eV below r²SCAN's, and its conduction-band bottom 0.02 eV above r²SCAN's, whose gap is 2.22 eV with the supercell's settings. Unless it is said below, a deep level stays put while those edges move, so its depth changes by that edge's shift.", "At a charge of 0 the hole has a wide orbital made of the band's own states, so that hole's energy is counted from the valence-band top, and moves with it from r²SCAN to HSE06. It isn't clear whether one of its orbitals shifts with a band edge from r²SCAN to HSE06, which leaves its acceptor level (between 0.19 and 0.68 eV above the valence-band top) unsettled.", "At a charge of −1, it has 4 C at 1.77 Å, where Si had 4 C at 1.89 Å. At a charge of 0, with one unpaired electron and 37% of the atoms' spin on five C, it has 4 C at 1.74 to 1.83 Å, where Si had 4 C at 1.89 Å.", "At a charge of 0 the defect can capture an electron from the conduction-band bottom, which frees 2.55 eV. Its luminescence isn't settled, since its level (0/−1) turns on whether one of its orbitals moves with a band edge, which is in doubt, so these numbers are only for information. The atoms then move, by 0.4 amu^½ Å in mass-weighted distance, and give 0.19 eV to phonons, so the emission peaks at 2.37 eV. Of that relaxation, 0.07 eV is the correction for the cell's size, mostly for the ions' polarisation beyond it. The motion and its forces are only those within the cell. By the forces that set off that motion, the phonons' mean energy is 97 meV, and so the Huang–Rhys factor is 1.9. That makes the band 0.32 eV wide at half its height in the cold, and 0.32 eV at 300 K. The two states' parabolas cross 7.5 eV up, which is the classical barrier to capture without light. Any error in HSE06's gap passes into these energies.", "These numbers aren't settled, and are only for information. With the Fermi level at the valence-band top, the formation energy came out at 2.80 eV at a charge of 0. Counted from the valence-band top, the runs put the level (0/−1) at 0.19 eV.", "With the Fermi level at the valence-band top, the formation energy is 2.96 eV at a charge of +1. By these runs that charge is never stable, and in a larger cell the defect may not keep it.", "Only the nearest neighbours are listed, so longer bonds may be left out. HSE06 often makes so wide a gap too narrow, by a few tenths of an eV or, in the widest, by over 2 eV, so levels may lie further from one edge or both than is given, and one just inside the true gap may be missed. The edges' error also passes into the formation energies of charged states, and of those with a shallow or localised carrier."]}, "run_times": {"this_property": ["Our DFT code, r²SCAN single point (14 atoms, 64 k-points): 6 s on 4 vCPUs (AMD EPYC).", "Our DFT code, HSE06 single point with band energies (14 atoms, 64 k-points, bands at 1 k-point): 23 s on 16 vCPUs (AMD EPYC).", "Our DFT code, r²SCAN single point with band energies (14 atoms, 169 k-points, bands at 4 k-points): 10 s on 4 vCPUs (AMD EPYC).", "Our DFT code, r²SCAN DFPT Γ-point phonons, permittivity and Born charges with their ground state (14 atoms, 64 k-points, further k-points of its own for the field's response): 23 s on 16 vCPUs (AMD EPYC).", "pydefect, finite-size charge corrections, 13 runs: 2 to 4 s each on 4 vCPUs (AMD EPYC), summing to 36 s.", "Its runs, timed or not, include those on the perfect crystal, and any on an element, but not those behind its hull of competing phases."]}}